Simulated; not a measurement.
{"material": "Si₀.₁₅₆₂₅Ge₀.₈₄₃₇₅/Si₀.₄₃₇₅Ge₀.₅₆₂₅ on Ge(001)", "family": "junctions of silicon, germanium and tin", "design": {"substrate": "Ge", "face": "001", "first": "Si0.15625Ge0.84375", "second": "Si0.4375Ge0.5625"}, "junction": "Si₀.₁₅₆₂₅Ge₀.₈₄₃₇₅/Si₀.₄₃₇₅Ge₀.₅₆₂₅ on Ge(001)", "substrate": "Ge", "face": "001", "method": "VASP. Each layer is strained to the substrate's lattice and relaxed in r²SCAN+rVV10. Its band edges are HSE06's, plus the shift that spin–orbit coupling gives the valence edge in r²SCAN. A superlattice of the two, relaxed in r²SCAN, lines them up. An alloy's conduction edge is the centre of its lowest unfolded valley. Its valence edge comes from the centre of its cell's three top levels, split again by the standard three-band formula, with its parents' calculated splitting under this strain and the cell's own strength of spin–orbit coupling.", "check_against_measurements": {"summary": "Against 19 measured junctions on (001), the barrier for holes missed by 0.10 eV on average, which passed narrowly. Most were measured by only one laboratory each, 17 have pure silicon as one side, and only three differ in tin, by up to 10%. The four barriers for electrons all join silicon to alloys with at most 35% germanium, so those in germanium-rich or tin alloys are unchecked, as are junctions of germanium with its tin alloys, the (110) face and the gaps.", "properties": {"barrier for holes": {"bar": "met", "least_change_taken_as_resolved": "0.2 eV"}, "barrier for electrons": {"bar": "missed, with only four measured junctions against the six needed, though those were 0.05 eV off on average", "least_change_taken_as_resolved": "0.2 eV"}}}, "limits": "The atoms are at rest and the interfaces abrupt. Each layer is taken as coherent and uniform, whether or not it could be grown so. This method's gaps are mostly too small, by up to about 0.3 eV in cubic III–V compounds, 0.5 in cubic II–VI ones and 0.9 in ZnO, so it can close a narrow gap that is really open. Against the centre of the top levels in cells of 256 atoms, in r²SCAN without spin–orbit coupling, an alloy's valence edge was mostly within 0.04 eV, but up to 0.12 too low in alloys of very unlike anions, whose highest, partly localised level lay up to 0.18 above it. The small cell also mixes the valleys, so the conduction edge can lie 0.3 eV above the cell's lowest level, and is then uncertain by about 0.1.", "definition": "A barrier is the step in energy that a carrier meets in passing from the first layer into the second, as the mean of the superlattice's two interfaces. For electrons it is the second layer's conduction edge less the first's, and for holes the first layer's valence edge less the second's.", "barriers_eV": {"HSE06": {"electrons": -0.303, "holes": 0.121}, "HSE06 with spin–orbit coupling": {"electrons": -0.303, "holes": 0.159}}, "alignment_as_calculated": "of type II, with electrons in the second layer and holes in the first, whose edges lie 0.54 eV apart, though its smaller barrier is near enough to zero for the method's error to change the type", "first_layer": {"material": "Si0.15625Ge0.84375", "cell": "one special quasirandom structure of 32 atoms", "unstrained_a_by_Vegards_law_A": 5.616, "mean_strain_in_plane_percent": 0.61, "strain_along_growth_axis_percent": -0.6, "mean_tensile_stress_in_plane_GPa": 1.0, "mean_bond_lengths_A": {"Ge–Ge": 2.449, "Si–Ge": 2.409, "Si–Si": 2.371}, "band_gap_eV": {"HSE06": 0.906, "HSE06 with spin–orbit coupling": 0.844}, "HSE06_valleys_above_conduction_edge_eV": {"L": [0.0, 0.01, 0.0, 0.01], "Δ": [0.13, 0.13, 0.0], "X": [0.24, 0.26, 0.14], "Γ": [0.35]}, "splitting_of_top_two_valence_bands_from_its_parents_under_this_strain_eV": 0.058, "small_cells_own_highest_level_above_the_valence_edge_eV": 0.003, "structure_before_relaxing": {"cell_A": [[7.99, 0.0, 0.0], [0.0, 7.99, 0.0], [0.0, 0.0, 11.168]], "symbols": ["Si", "Ge", "Ge", "Ge", "Si", "Ge", "Ge", "Ge", "Ge", "Ge", "Ge", "Ge", "Si", "Ge", "Ge", "Ge", "Ge", "Ge", "Si", "Si", "Ge", "Ge", "Ge", "Ge", "Ge", "Ge", "Ge", "Ge", "Ge", "Ge", "Ge", "Ge"], "positions_A": [[0.0, 0.0, 0.698], [1.998, 0.0, 2.094], [1.998, 1.998, 3.49], [0.0, 1.998, 4.886], [0.0, 0.0, 6.282], [1.998, 0.0, 7.678], [1.998, 1.998, 9.074], [0.0, 1.998, 10.47], [0.0, 3.995, 0.698], [1.998, 3.995, 2.094], [1.998, 5.993, 3.49], [0.0, 5.993, 4.886], [0.0, 3.995, 6.282], [1.998, 3.995, 7.678], [1.998, 5.993, 9.074], [0.0, 5.993, 10.47], [3.995, 0.0, 0.698], [5.993, 0.0, 2.094], [5.993, 1.998, 3.49], [3.995, 1.998, 4.886], [3.995, 0.0, 6.282], [5.993, 0.0, 7.678], [5.993, 1.998, 9.074], [3.995, 1.998, 10.47], [3.995, 3.995, 0.698], [5.993, 3.995, 2.094], [5.993, 5.993, 3.49], [3.995, 5.993, 4.886], [3.995, 3.995, 6.282], [5.993, 3.995, 7.678], [5.993, 5.993, 9.074], [3.995, 5.993, 10.47]]}, "structure_after_relaxing": {"cell_A": [[7.99, 0.0, 0.0], [0.0, 7.99, 0.0], [0.0, 0.0, 11.165]], "symbols": ["Si", "Ge", "Ge", "Ge", "Si", "Ge", "Ge", "Ge", "Ge", "Ge", "Ge", "Ge", "Si", "Ge", "Ge", "Ge", "Ge", "Ge", "Si", "Si", "Ge", "Ge", "Ge", "Ge", "Ge", "Ge", "Ge", "Ge", "Ge", "Ge", "Ge", "Ge"], "positions_A": [[-0.005, 0.009, 0.712], [1.97, 0.006, 2.082], [2.013, 1.993, 3.518], [-0.028, 1.998, 4.908], [-0.004, 0.005, 6.274], [1.973, 0.009, 7.64], [1.983, 1.993, 9.065], [-0.0, 1.969, 10.492], [-0.005, 3.986, 0.712], [1.997, 3.99, 2.106], [1.984, 5.998, 3.495], [-0.001, 5.993, 4.932], [-0.004, 3.99, 6.275], [1.969, 3.986, 7.647], [1.987, 5.997, 9.059], [-0.005, 6.021, 10.498], [4.0, 0.004, 0.703], [6.02, 0.032, 2.107], [5.979, 1.993, 3.517], [4.022, 1.993, 4.856], [4.001, 0.032, 6.251], [6.018, 0.004, 7.647], [6.007, 1.993, 9.065], [3.995, 1.997, 10.453], [3.999, 3.991, 0.703], [5.992, 3.963, 2.129], [6.006, 5.997, 3.495], [3.996, 5.997, 4.877], [4.0, 3.963, 6.251], [6.022, 3.991, 7.654], [6.003, 5.997, 9.059], [3.999, 5.993, 10.459]]}}, "second_layer": {"material": "Si0.4375Ge0.5625", "cell": "one special quasirandom structure of 32 atoms", "unstrained_a_by_Vegards_law_A": 5.555, "mean_strain_in_plane_percent": 1.71, "strain_along_growth_axis_percent": -1.52, "mean_tensile_stress_in_plane_GPa": 2.9, "mean_bond_lengths_A": {"Ge–Ge": 2.457, "Si–Ge": 2.416, "Si–Si": 2.376}, "band_gap_eV": {"HSE06": 0.724, "HSE06 with spin–orbit coupling": 0.699}, "HSE06_valleys_above_conduction_edge_eV": {"Δ": [0.32, 0.32, 0.0], "X": [0.43, 0.44, 0.15], "L": [0.41, 0.43, 0.43, 0.4], "Γ": [1.2]}, "splitting_of_top_two_valence_bands_from_its_parents_under_this_strain_eV": 0.185, "small_cells_own_highest_level_above_the_valence_edge_eV": -0.004, "structure_before_relaxing": {"cell_A": [[7.99, 0.0, 0.0], [0.0, 7.99, 0.0], [0.0, 0.0, 10.934]], "symbols": ["Si", "Ge", "Ge", "Si", "Si", "Si", "Ge", "Si", "Ge", "Ge", "Si", "Si", "Ge", "Ge", "Si", "Ge", "Ge", "Si", "Ge", "Si", "Ge", "Si", "Ge", "Ge", "Ge", "Ge", "Si", "Ge", "Ge", "Si", "Si", "Ge"], "positions_A": [[0.0, 0.0, 0.683], [1.998, 0.0, 2.05], [1.998, 1.998, 3.417], [0.0, 1.998, 4.784], [0.0, 0.0, 6.151], [1.998, 0.0, 7.517], [1.998, 1.998, 8.884], [0.0, 1.998, 10.251], [0.0, 3.995, 0.683], [1.998, 3.995, 2.05], [1.998, 5.993, 3.417], [0.0, 5.993, 4.784], [0.0, 3.995, 6.151], [1.998, 3.995, 7.517], [1.998, 5.993, 8.884], [0.0, 5.993, 10.251], [3.995, 0.0, 0.683], [5.993, 0.0, 2.05], [5.993, 1.998, 3.417], [3.995, 1.998, 4.784], [3.995, 0.0, 6.151], [5.993, 0.0, 7.517], [5.993, 1.998, 8.884], [3.995, 1.998, 10.251], [3.995, 3.995, 0.683], [5.993, 3.995, 2.05], [5.993, 5.993, 3.417], [3.995, 5.993, 4.784], [3.995, 3.995, 6.151], [5.993, 3.995, 7.517], [5.993, 5.993, 8.884], [3.995, 5.993, 10.251]]}, "structure_after_relaxing": {"cell_A": [[7.99, 0.0, 0.0], [0.0, 7.99, 0.0], [0.0, 0.0, 10.941]], "symbols": ["Si", "Ge", "Ge", "Si", "Si", "Si", "Ge", "Si", "Ge", "Ge", "Si", "Si", "Ge", "Ge", "Si", "Ge", "Ge", "Si", "Ge", "Si", "Ge", "Si", "Ge", "Ge", "Ge", "Ge", "Si", "Ge", "Ge", "Si", "Si", "Ge"], "positions_A": [[-0.03, 0.013, 0.684], [1.964, -0.023, 2.058], [1.991, 1.989, 3.477], [-0.008, 1.966, 4.831], [-0.001, -0.014, 6.154], [1.965, -0.022, 7.505], [1.959, 1.958, 8.893], [-0.009, 1.964, 10.279], [-0.0, 3.979, 0.656], [1.984, 4.018, 2.086], [1.961, 6.002, 3.445], [-0.006, 6.027, 4.776], [-0.031, 4.01, 6.126], [1.984, 4.017, 7.532], [1.988, 6.03, 8.861], [-0.009, 6.027, 10.222], [4.026, -0.017, 0.711], [6.027, -0.022, 2.057], [6.001, 1.959, 3.448], [4.003, 1.985, 4.806], [3.995, 0.015, 6.182], [6.025, -0.023, 7.503], [6.032, 1.989, 8.862], [4.004, 1.985, 10.254], [3.995, 4.013, 0.684], [6.006, 4.019, 2.084], [6.031, 6.03, 3.418], [4.003, 6.006, 4.749], [4.025, 3.98, 6.154], [6.006, 4.017, 7.529], [6.002, 6.0, 8.833], [4.002, 6.007, 10.192]]}}, "superlattice_before_relaxing": {"cell_A": [[7.99, 0.0, 0.0], [0.0, 7.99, 0.0], [0.0, 0.0, 33.158]], "symbols": ["Si", "Ge", "Ge", "Ge", "Si", "Ge", "Ge", "Ge", "Ge", "Ge", "Ge", "Ge", "Si", "Ge", "Ge", "Ge", "Ge", "Ge", "Si", "Si", "Ge", "Ge", "Ge", "Ge", "Ge", "Ge", "Ge", "Ge", "Ge", "Ge", "Ge", "Ge", "Si", "Ge", "Ge", "Ge", "Ge", "Ge", "Ge", "Ge", "Ge", "Ge", "Si", "Si", "Ge", "Ge", "Ge", "Ge", "Si", "Ge", "Ge", "Si", "Si", "Si", "Ge", "Si", "Ge", "Ge", "Si", "Si", "Ge", "Ge", "Si", "Ge", "Ge", "Si", "Ge", "Si", "Ge", "Si", "Ge", "Ge", "Ge", "Ge", "Si", "Ge", "Ge", "Si", "Si", "Ge", "Si", "Ge", "Ge", "Si", "Ge", "Ge", "Si", "Si", "Ge", "Si", "Ge", "Si", "Ge", "Ge", "Si", "Ge"], "positions_A": [[7.985, 0.009, 0.712], [1.97, 0.006, 2.082], [2.013, 1.993, 3.518], [7.963, 1.998, 4.908], [7.986, 0.005, 6.274], [1.973, 0.009, 7.64], [1.983, 1.993, 9.065], [7.99, 1.969, 10.492], [7.985, 3.986, 0.712], [1.997, 3.99, 2.106], [1.984, 5.998, 3.495], [7.989, 5.993, 4.932], [7.986, 3.99, 6.275], [1.969, 3.986, 7.647], [1.987, 5.997, 9.059], [7.986, 6.021, 10.498], [4.0, 0.004, 0.703], [6.02, 0.032, 2.107], [5.979, 1.993, 3.517], [4.022, 1.993, 4.856], [4.001, 0.032, 6.251], [6.018, 0.004, 7.647], [6.007, 1.993, 9.065], [3.995, 1.997, 10.453], [3.999, 3.991, 0.703], [5.992, 3.963, 2.129], [6.006, 5.997, 3.495], [3.996, 5.997, 4.877], [4.0, 3.963, 6.251], [6.022, 3.991, 7.654], [6.003, 5.997, 9.059], [3.999, 5.993, 10.459], [7.985, 0.009, 11.877], [1.97, 0.006, 13.247], [2.013, 1.993, 14.683], [7.963, 1.998, 16.073], [7.985, 3.986, 11.876], [1.997, 3.99, 13.271], [1.984, 5.998, 14.659], [7.989, 5.993, 16.097], [4.0, 0.004, 11.868], [6.02, 0.032, 13.271], [5.979, 1.993, 14.682], [4.022, 1.993, 16.021], [3.999, 3.991, 11.868], [5.992, 3.963, 13.294], [6.006, 5.997, 14.66], [3.996, 5.997, 16.042], [7.961, 0.013, 17.431], [1.964, 7.967, 18.805], [1.991, 1.989, 20.224], [7.983, 1.966, 21.578], [7.989, 7.977, 22.901], [1.965, 7.968, 24.252], [1.959, 1.958, 25.64], [7.981, 1.964, 27.026], [7.99, 3.979, 17.403], [1.984, 4.018, 18.833], [1.961, 6.002, 20.192], [7.984, 6.027, 21.524], [7.959, 4.01, 22.873], [1.984, 4.017, 24.28], [1.988, 6.03, 25.608], [7.982, 6.027, 26.969], [4.026, 7.973, 17.459], [6.027, 7.968, 18.805], [6.001, 1.959, 20.195], [4.003, 1.985, 21.554], [3.995, 0.015, 22.93], [6.025, 7.967, 24.25], [6.032, 1.989, 25.61], [4.004, 1.985, 27.001], [3.995, 4.013, 17.431], [6.006, 4.019, 18.831], [6.031, 6.03, 20.166], [4.003, 6.006, 21.496], [4.025, 3.98, 22.902], [6.006, 4.017, 24.276], [6.002, 6.0, 25.58], [4.002, 6.007, 26.939], [7.961, 0.013, 28.372], [1.964, 7.967, 29.746], [1.991, 1.989, 31.165], [7.983, 1.966, 32.519], [7.99, 3.979, 28.344], [1.984, 4.018, 29.774], [1.961, 6.002, 31.133], [7.984, 6.027, 32.464], [4.026, 7.973, 28.399], [6.027, 7.968, 29.745], [6.001, 1.959, 31.136], [4.003, 1.985, 32.494], [3.995, 4.013, 28.372], [6.006, 4.019, 29.772], [6.031, 6.03, 31.106], [4.003, 6.006, 32.437]]}, "superlattice_after_relaxing": {"cell_A": [[7.99, 0.0, 0.0], [0.0, 7.99, 0.0], [0.0, 0.0, 33.158]], "symbols": ["Si", "Ge", "Ge", "Ge", "Si", "Ge", "Ge", "Ge", "Ge", "Ge", "Ge", "Ge", "Si", "Ge", "Ge", "Ge", "Ge", "Ge", "Si", "Si", "Ge", "Ge", "Ge", "Ge", "Ge", "Ge", "Ge", "Ge", "Ge", "Ge", "Ge", "Ge", "Si", "Ge", "Ge", "Ge", "Ge", "Ge", "Ge", "Ge", "Ge", "Ge", "Si", "Si", "Ge", "Ge", "Ge", "Ge", "Si", "Ge", "Ge", "Si", "Si", "Si", "Ge", "Si", "Ge", "Ge", "Si", "Si", "Ge", "Ge", "Si", "Ge", "Ge", "Si", "Ge", "Si", "Ge", "Si", "Ge", "Ge", "Ge", "Ge", "Si", "Ge", "Ge", "Si", "Si", "Ge", "Si", "Ge", "Ge", "Si", "Ge", "Ge", "Si", "Si", "Ge", "Si", "Ge", "Si", "Ge", "Ge", "Si", "Ge"], "positions_A": [[7.984, 0.007, 0.686], [1.964, 0.007, 2.073], [2.008, 1.998, 3.502], [7.964, 2.0, 4.9], [7.987, 0.004, 6.262], [1.973, 0.008, 7.63], [1.983, 1.994, 9.055], [7.991, 1.97, 10.486], [7.978, 3.991, 0.674], [1.994, 3.991, 2.079], [1.983, 5.995, 3.477], [7.99, 5.991, 4.918], [7.987, 3.992, 6.264], [1.969, 3.987, 7.636], [1.987, 5.996, 9.05], [7.986, 6.019, 10.495], [4.001, 0.025, 0.707], [6.026, 0.034, 2.099], [5.984, 1.995, 3.506], [4.021, 1.995, 4.839], [3.999, 0.032, 6.236], [6.018, 0.004, 7.636], [6.007, 1.995, 9.056], [3.994, 2.0, 10.443], [4.007, 3.974, 0.682], [5.997, 3.964, 2.115], [6.007, 5.997, 3.482], [3.995, 5.997, 4.862], [4.0, 3.964, 6.238], [6.023, 3.992, 7.643], [6.002, 5.996, 9.052], [3.997, 5.99, 10.45], [7.985, 0.01, 11.873], [1.977, 0.007, 13.237], [2.021, 1.98, 14.691], [7.957, 1.964, 16.056], [7.987, 3.984, 11.88], [1.998, 3.987, 13.283], [1.988, 6.009, 14.66], [7.983, 6.024, 16.078], [3.999, 0.004, 11.851], [6.012, 0.033, 13.259], [5.97, 1.987, 14.679], [4.027, 1.987, 16.041], [3.996, 3.99, 11.867], [5.99, 3.961, 13.294], [5.999, 6.002, 14.65], [3.999, 6.003, 16.047], [7.96, 0.004, 17.46], [1.971, 7.98, 18.812], [1.991, 1.987, 20.246], [7.983, 1.964, 21.595], [7.991, 7.972, 22.908], [1.963, 7.966, 24.263], [1.958, 1.957, 25.65], [7.981, 1.963, 27.036], [7.985, 3.988, 17.44], [1.995, 4.004, 18.842], [1.972, 6.001, 20.188], [7.986, 6.028, 21.516], [7.96, 4.014, 22.879], [1.984, 4.018, 24.288], [1.988, 6.03, 25.617], [7.981, 6.027, 26.975], [4.027, 8.016, 17.444], [6.018, 7.975, 18.814], [6.001, 1.956, 20.217], [4.004, 1.983, 21.572], [3.994, 0.014, 22.944], [6.027, 7.965, 24.259], [6.034, 1.988, 25.618], [4.005, 1.985, 27.013], [4.002, 3.969, 17.422], [5.996, 4.011, 18.851], [6.02, 6.033, 20.17], [4.001, 6.008, 21.509], [4.026, 3.98, 22.913], [6.007, 4.018, 24.284], [6.003, 5.999, 25.587], [4.004, 6.007, 26.945], [7.959, 0.011, 28.379], [1.961, 7.961, 29.751], [1.991, 1.986, 31.161], [7.986, 1.968, 32.513], [7.991, 3.981, 28.35], [1.982, 4.024, 29.784], [1.956, 6.005, 31.153], [7.981, 6.025, 32.497], [4.028, 7.969, 28.41], [6.03, 7.965, 29.757], [6.002, 1.963, 31.138], [4.001, 1.987, 32.489], [3.995, 4.017, 28.382], [6.008, 4.023, 29.778], [6.037, 6.028, 31.122], [4.006, 6.008, 32.448]]}, "run_times": ["r²SCAN+rVV10 relaxation of a strained layer in VASP, 2 runs (32 atoms): 1,433 to 1,767 s each on 16 vCPUs (AMD EPYC, Intel Xeon).", "r²SCAN and HSE06 levels of a strained layer in VASP, 2 runs (32 atoms): 1,515 to 3,669 s each on 16 vCPUs (AMD EPYC, Intel Xeon).", "r²SCAN levels of a strained layer, without and with spin–orbit coupling, in VASP, 2 runs (32 atoms): 727 to 1,397 s each on 16 vCPUs (AMD EPYC).", "r²SCAN relaxation of the superlattice in VASP (96 atoms): 2,080 s on 60 vCPUs (AMD EPYC)."]}